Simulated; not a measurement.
{"material": "amorphous La₂₉Hf₂₆Al₂₄Zr₂₁ oxynitride with 6% N", "nominal_atomic_percent": {"Al": 8.94, "Hf": 9.69, "La": 10.8, "N": 3.76, "O": 58.98, "Zr": 7.82}, "how_its_cells_were_made": "The learned potential PET-MAD-S 1.6 cooled 6 melts of about 101 atoms (starting temperature 4300 to 4500 K) at 95 to 99 K/ps, with its pressure corrected to DFT's, to 45% of their starting temperature, and then to 300 K in a few ps. VASP, in r²SCAN+rVV10 without spin, then relaxed each glass's atoms and volume at 0 K. Springs kept the hot anions from pairing. So fast a quench leaves more disorder than a real glass has, and the composition may really crystallise or unmix.", "cells": 6, "density": {"method": "The volume that VASP's r²SCAN+rVV10 gave after the learned potential's quench.", "known_error": "It was 4% from the measured density (root mean square) in 45 oxide glasses and dense films.", "g_per_cm3": 6.35}, "thermal_conductivity": {"method": "Calculated by the harmonic theory of Allen and Feldman, in r²SCAN+rVV10 without spin, by our plane-wave PAW DFT code. That relaxed each cell's atoms again at its volume, to 0.003 eV/Å, and found its force constants by perturbation theory, at 500 eV and Γ. They were interpolated to 4×4×4 wavevectors, with the long-ranged forces of the Born charges. A mode's diffusivity sums its couplings to the others by the heat flux, and we gave that sum's delta function a Gaussian's standard deviation of 1.1 meV, which is four spacings of the lower half of the modes. The modes have Bose–Einstein statistics, and the structure is frozen at every temperature. Anharmonicity, the long free paths of sound waves, any electrons' heat and a film's interfaces are left out.", "known_error": "It usually reads low, and it failed its check on films. For about 55 bulk oxide glasses at room temperature, it gave a median 0.8 of the measured value, and 0.65 to 1.1 for eight in ten. About a quarter of those were measured as diffusivities, which we multiplied by our own heat capacities. For 19 oxide and nitride films the median was 0.8 too, but that range was 0.5 to 1.6, and it predicted the changes between one laboratory's films no better than assuming none. In–Zn and In–Ga–Zn oxides read 0.45 to 0.75, and no oxide of Hf or Zr could be checked. Other temperatures are nearly unchecked, and the cold values can be much lower still, as Si₃N₄'s was at 100 K.", "numerical_tests": "In tests on three to fourteen oxide cells each, other k-points, a higher cutoff or HSE06 moved the value at 300 K by under 2%. Twice the atoms moved Al₂O₃'s by 2%, and SiO₂'s by −1 ± 8%. VASP's force constants, with our own sum, agreed within 3% in two cells.", "cautions": ["Some of these results are doubtful; see the notes after them."], "at_300_k_w_per_m_k": 0.787, "its_standard_error_over_the_cells": 0.01, "by_cell_at_300_k_w_per_m_k": {"1": 0.753, "2": 0.794, "3": 0.787, "4": 0.818, "5": 0.817, "6": 0.753}, "thermal_diffusivity_at_300_k_mm2_per_s": 0.34, "by_temperature_w_per_m_k": {"100 K": 0.384, "150 K": 0.534, "200 K": 0.647, "250 K": 0.729, "300 K": 0.787, "400 K": 0.86, "500 K": 0.9, "600 K": 0.924}, "notes_on_the_results": {"cautions": ["In cells 4 and 5, some interpolated modes away from Γ are imaginary, and are left out."]}}, "minimum_thermal_conductivity": {"method": "Cahill and Pohl's formula, for comparison, with the speeds of sound from Voigt's averages of VASP's r²SCAN+rVV10 elastic constants. For those a learned potential proposed how the ions follow a strain.", "known_error": "For about 75 oxides and nitrides, the value at 300 K was a median 1.0 times the measured one, and 0.7 to 1.6 for eight in ten. Such cells' Young's moduli average about a fifth under the measured ones, so the speeds are probably a tenth low.", "longitudinal_and_transverse_speeds_km_per_s": [5.13, 2.64], "at_300_k_w_per_m_k": 0.91, "at_high_temperature_w_per_m_k": 1.0}, "thermodynamics": {"method": "Our harmonic sums over the same r²SCAN+rVV10 modes of our DFT code, at constant volume.", "known_error": "They weren't checked against measurements. They leave out anharmonicity, expansion, the glass transition and the configurational entropy.", "heat_capacity_j_per_g_k": {"100 K": 0.153, "150 K": 0.229, "200 K": 0.288, "250 K": 0.333, "300 K": 0.365, "400 K": 0.406, "500 K": 0.43, "600 K": 0.444}, "vibrational_entropy_at_300_k_j_per_k_and_mole_of_atoms": 20.2, "zero_point_energy_mev_per_atom": 67.7}, "vibrations": {"method": "Our sums over the same harmonic r²SCAN+rVV10 modes and Allen–Feldman diffusivities of our DFT code, with the cells pooled. A participation ratio is 1 where all atoms share a mode's energy equally.", "known_error": "They weren't checked against measurements. In four cells of various glasses, VASP's wavenumbers agreed within about 5 cm⁻¹ (root mean square). So small a cell describes the lowest band poorly, and overstates a localised mode's participation ratio.", "columns": ["per cent of the modes", "their mean diffusivity in mm²/s", "per cent of the conductivity at 300 K", "their mean participation ratio at Γ", "per cent of the infrared intensity at Γ, by the Born charges of every cell"], "by_wavenumber_per_cm": {"0 to 50": [1.8, 0.872, 6.0, 0.15, 0.1], "50 to 100": [8.1, 0.479, 14.9, 0.2, 1.1], "100 to 150": [9.7, 0.384, 14.0, 0.26, 2.6], "150 to 200": [8.7, 0.332, 10.6, 0.35, 4.5], "200 to 250": [8.2, 0.277, 8.0, 0.38, 5.9], "250 to 300": [7.9, 0.281, 7.5, 0.38, 9.9], "300 to 350": [7.4, 0.301, 7.1, 0.38, 11.9], "350 to 400": [7.5, 0.322, 7.2, 0.35, 12.1], "400 to 450": [6.9, 0.313, 6.0, 0.34, 11.5], "450 to 500": [6.6, 0.32, 5.4, 0.32, 8.9], "500 to 550": [5.9, 0.302, 4.2, 0.3, 8.0], "550 to 600": [4.8, 0.304, 3.1, 0.3, 6.0], "600 to 650": [3.9, 0.282, 2.1, 0.27, 5.0], "650 to 700": [3.6, 0.244, 1.5, 0.23, 3.6], "700 to 750": [3.3, 0.189, 1.0, 0.19, 2.2], "750 to 800": [2.9, 0.182, 0.7, 0.13, 3.7], "800 to 850": [1.9, 0.194, 0.5, 0.1, 2.1], "850 to 900": [0.6, 0.098, 0.1, 0.06, 0.5], "900 to 950": [0.1, 0.035, 0.0, 0.02, 0.2], "950 to 1000": [0.1, 0.009, 0.0, 0.02, 0.1]}}, "dielectric_response": {"method": "Perturbation theory in r²SCAN+rVV10 by our DFT code, on a shifted 2×2×2 mesh, with the ions' part from the harmonic modes at Γ. One soft mode can dominate that part in a cell, so these are medians over every cell.", "known_error": "These weren't themselves checked against measurements. In 356 oxide cells both constants were a median 2% above those of a method in VASP, whose static constant erred by about 25% against measured oxides. That one was 1.6 to 1.8 times too high for five of nine films with much La or Zr, and only 0.4 to 0.6 of the four highest measured constants, those of Nb₂O₅, SrTa₂O₆, LaLuO₃ and a bismuth borate.", "electronic_dielectric_constant": 4.16, "static_dielectric_constant": 20.0, "mean_born_charges_e": {"Al": 2.87, "Hf": 4.75, "La": 4.19, "N": -2.97, "O": -2.42, "Zr": 4.8}}, "run_times": ["r²SCAN+rVV10 relaxation, perturbation theory with a field and Allen–Feldman sums in our DFT code, 6 runs (97 to 102 atoms): 633 to 763 s each on 16 vCPUs (AMD EPYC)."]}